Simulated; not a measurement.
{"formula": "CuS2", "space_group": "Pa-3", "property": "Bader charges", "method": {"name": "r²SCAN, with Bader's analysis of the density", "program": "our DFT code", "known_error": "In our tests on over 100 crystals, our DFT code's and VASP's mean charges of an element differed by 0.01 e in the median, and by about 0.3 e at most, in perchlorates, where our DFT code's match a calculation with all the electrons."}, "notes": ["A Bader charge is not an oxidation state: in a salt it's usually smaller, and in an alloy it also counts how the atoms share the space.", "Our own script averages the atoms' charges, and gives any maximum of the density on a bond between two like atoms of a non-metal or metalloid to those atoms.", "Electrons between the atoms, as in an electride, count as an atom's unless the density has a maximum there.", "The remaining notes are on the crystal's structure and ground state.", "The measured crystal that matches it was made under high pressure, and may be only metastable at normal pressure."], "structure": {"cell": {"a": 5.785}, "sites": [["Cu", "4a", 0, 0, 0], ["S", "8c", 0.3991, 0.3991, 0.3991]], "relaxed_in": "r²SCAN", "starting_structure": "a measured one from the Crystallography Open Database"}, "values": {"mean_charges_e": {"Cu": 0.68, "S": -0.34}, "mean_basin_volumes_Å3": {"Cu": 11.0, "S": 18.7}}, "ground_state": {"method": "r²SCAN", "program": "our DFT code", "energy_above_hull_meV_per_atom": 10, "magnetic_order": "none"}, "run_times": {"this_property": ["Our DFT code, r²SCAN single point with Bader charges (12 atoms, 432 k-points): 25 s on 4 vCPUs (AMD EPYC)."]}}